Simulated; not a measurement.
{"formula": "SrNiPuO6", "space_group": "C2/c", "property": "lattice thermal conductivity", "of": {"temperature_K": 600}, "method": {"name": "the phonons' Boltzmann equation with three-phonon, four-phonon and isotope scattering but none by spins, and wave-like tunnelling between branches, on forces from r²SCAN+U", "program": "The DFT code, phono3py 4.13 and FourPhonon 1.3, with our own scripts for the force constants", "known_error": "In our test of r²SCAN near 300 K on 7 crystals with such strongly damped phonons, it was typically a factor of 1.4 from the measured value, and mostly too low. None of those was a metal or a magnet, or held hydrogen."}, "notes": ["The crystal is taken as perfectly ordered, and any mixing of its elements on one kind of site, as in a solid solution, would usually lower the conductivity, and greatly if their masses differ widely.", "The conductivity is a mean over directions, for the perfect lattice as it is at 0 K, whether or not that survives to this temperature.", "The force constants were fitted to the forces in 20 randomly displaced supercells, with Born charges found by perturbation theory with PBEsol+U, on the crystal as relaxed in that, with a U of 6.2 eV on Ni and 4 eV on Pu.", "The strongest bonds set the cubic forces' share, which says little of a loosely held atom.", "The carriers' medians are weighted by the heat that each mode carries, and that of the free path needn't be the product of the other two. These medians follow whichever modes still carry the heat, so more scattering can raise them.", "Branches are counted from the lowest at each wavevector.", "The phonons' mesh has 450 wavevectors, and a listed mode's share of the heat is that of all its equivalent wavevectors together. The modes nearest Γ also stand for the longer waves that the mesh misses, so their shares, and those of the lowest frequencies, depend on the mesh.", "Tunnelling between branches is in the conductivity, and is left out of the shares of the heat and of the medians.", "The heat capacity and the diffusivity too are the vibrations' alone.", "Pu is taken as one isotope, and the defects that radioactive decay leaves in a real crystal, which lower its conductivity, are left out.", "Wavevectors q are in the reciprocal axes of the conventional cell.", "The vibrations are calculated without spin–orbit coupling, which can shift them with such heavy atoms.", "We haven't tested the vibrations of any compound of Np, Pu, Am or Cm against measurement.", "The remaining notes are on the crystal's structure and ground state.", "A partly filled 5f shell has several states in r²SCAN, and a calculation can end in one that is up to 0.1 eV per atom above the lowest, with another gap and another ranking of the magnetic orders. An order of the 5f electrons can distort a crystal far more here than it really does: in our tests it strained a cubic one by 3.5%.", "r²SCAN puts the filled 5f levels of plutonium too high and the empty ones too low, so the real gap may be much wider than r²SCAN's, as it was by 1.5 to 2 eV in our tests of three dioxides.", "With spin–orbit coupling a gap in r²SCAN+U is usually too narrow, so it needn't be nearer the real one than the gap without.", "r²SCAN+U can choose the wrong magnetic order, or give one to a crystal that really has none."], "caution": "Some of these results are doubtful; see the notes after them.", "values": {"conductivity_W_per_m_K": 2.4, "conductivity_by_axis_W_per_m_K": {"a": 2.7, "b": 2.7, "c": 1.7}, "isotopically_pure_conductivity_W_per_m_K": 2.4, "conductivity_in_100_nm_grains_W_per_m_K": 2.0, "conductivity_by_axis_within_one_100_nm_grain_W_per_m_K": {"a": 2.3, "b": 2.3, "c": 1.4}, "frequency_below_which_heat_is_carried_in_100_nm_grains_cm-1": {"50%": 61, "90%": 257}, "percent_of_heat_by_the_lowest_three_branches_in_100_nm_grains": 54, "lattice_thermal_diffusivity_mm2_per_s": 0.87, "isochoric_heat_capacity_MJ_per_m3_K": 2.73, "heat_carriers": {"median_free_path_nm": 12, "median_speed_km_per_s": 2.4, "median_lifetime_ps": 4.8, "percent_of_heat_capacity_that_carries_half_the_heat": 1.2}, "frequency_below_which_heat_is_carried_cm-1": {"50%": 55, "90%": 159}, "percent_of_heat_by_frequency_cm-1": {"0 to 50": 44, "50 to 100": 41, "100 to 150": 5, "150 to 200": 1, "200 to 250": 1, "250 to 300": 1, "300 to 350": 1, "350 to 400": 0, "over 400": 5}, "percent_of_heat_by_branch": {"1": 19, "2": 20, "3": 21, "4": 10, "5": 9, "6": 6, "7 to 54": 15}, "modes_that_carry_the_most_heat": [{"branch": 3, "at": "q = (0, 0, 1/5)", "equivalent_wavevectors": 2, "frequency_cm-1": 26, "speed_km_per_s": 4.1, "lifetime_ps": 38, "percent_of_heat": 3.5}, {"branch": 3, "at": "q = (0, 1/5, 0)", "equivalent_wavevectors": 2, "frequency_cm-1": 40, "speed_km_per_s": 5.1, "lifetime_ps": 15, "percent_of_heat": 2.9}, {"branch": 1, "at": "q = (1/9, 0, 0)", "equivalent_wavevectors": 2, "frequency_cm-1": 18, "speed_km_per_s": 2.7, "lifetime_ps": 54, "percent_of_heat": 2.7}, {"branch": 2, "at": "q = (0, 1/5, 1/5)", "equivalent_wavevectors": 4, "frequency_cm-1": 23, "speed_km_per_s": 2.5, "lifetime_ps": 31, "percent_of_heat": 2.2}, {"branch": 3, "at": "q = (1/9, 1/5, 0)", "equivalent_wavevectors": 4, "frequency_cm-1": 51, "speed_km_per_s": 4.8, "lifetime_ps": 7.8, "percent_of_heat": 2.1}, {"branch": 1, "at": "q = (0, 1/5, 1/5)", "equivalent_wavevectors": 4, "frequency_cm-1": 23, "speed_km_per_s": 2.9, "lifetime_ps": 18, "percent_of_heat": 1.8}, {"branch": 3, "at": "q = (1/9, 0, 0)", "equivalent_wavevectors": 2, "frequency_cm-1": 33, "speed_km_per_s": 4.7, "lifetime_ps": 12, "percent_of_heat": 1.7}, {"branch": 3, "at": "q = (0, 1/5, 1/5)", "equivalent_wavevectors": 4, "frequency_cm-1": 47, "speed_km_per_s": 4.7, "lifetime_ps": 6.3, "percent_of_heat": 1.6}], "heat_capacity_weighted_anharmonic_linewidth_percent_of_frequency": 4.0, "cubic_forces_at_classical_thermal_displacements_percent_of_harmonic": 21, "four_phonon_percent_of_heat_carrying_phonons_scattering": 9, "tunnelling_percent_of_conductivity": 16}, "structure": {"cell": {"a": 5.314, "b": 8.786, "c": 10.967, "beta": 92.01}, "sites": [["Sr", "4a", 0, 0, 0], ["Ni", "4e", 0, 0.3233, 0.25], ["Pu", "4e", 0, 0.6591, 0.25], ["O", "8f", 0.1279, 0.484, 0.351], ["O", "8f", 0.1698, 0.193, 0.855], ["O", "8f", 0.173, 0.1761, 0.3454]], "relaxed_in": "r²SCAN+U (U = 2.4 eV on Ni)", "starting_structure": "a calculated one from the Alexandria database"}, "ground_state": {"method": "r²SCAN+U", "program": "dft", "energy_above_hull_meV_per_atom": 97, "magnetic_order": "antiferromagnetic"}, "notes_on_the_results": {"notes": ["The forces are those of the antiferromagnetic state that was calculated, at 0 K. Its spins or orbitals then have less symmetry than the crystal, so the fit averages the force constants over their domains, and misses the harmonic forces by 1.2%. Heat that the spins carry is left out, and so is their scattering of phonons. That scattering would lower the lattice's part, above all where the spins are disordered. In our test at 300 K, MnF₂, MnO and MnTe, and NiO and Fe₂O₃ with a U, came out at 0.7 to 1.4 times their measured conductivities, but Cr₂O₃ at 3.4 times.", "The conductivity would be 9% higher without four-phonon scattering, and 1% higher in the relaxation-time approximation.", "Our own correction for the longest sound waves, which phono3py's mesh samples poorly, gives 11% of the conductivity.", "The grains' walls are taken to scatter every phonon. The conductivity in grains includes 0.37 W/(m K) of tunnelling, which was calculated again with the walls' scattering added to the modes' widths. The values by axis within one grain include tunnelling.", "Tunnelling isn't calculated again for the mean values without four-phonon scattering and with one isotope of each element, but is held at 0.37 W/(m K).", "By the fitted force constants, the lowest optical mode at Γ is 55 cm⁻¹, moving the atoms mostly along b, with 63% of its kinetic energy on Pu, 24% on O and 13% on Ni; and the lowest mode of the waves that double the cell, at q = (0, 0, 1/2), is 35 cm⁻¹, with 54% of its kinetic energy on Pu, 21% on O, 13% on Ni and 12% on Sr. Under 40 cm⁻¹ the fit can be off by tens of cm⁻¹, and can hide a weak instability. A mode can be low because its atoms are heavy, so these shares needn't show which atom is held most loosely.", "At 600 K its phonons are strongly damped. Heat then also shifts their frequencies, which is left out, and can change the value by a third or more.", "A separate calculation of its harmonic spectrum, by frozen waves, found no imaginary mode at its own wavevectors.", "The remaining notes are on the crystal's structure and ground state.", "The crystal's relaxation began in space group P-31c with 18 atoms in the primitive cell, and didn't keep that symmetry.", "The ground state's moments on plutonium are the spins alone, without the orbital moments that spin–orbit coupling brings. The real moments on plutonium, and their order, may be quite different, or they may vanish.", "Against the structure on which the magnetic orders were first compared, the lowest one's relaxation strains the crystal by up to 3.4% and shifts atoms by up to 0.14 Å.", "The ground state's band edges weren't searched for again with spin–orbit coupling, so its gap with that may be too wide."]}, "run_times": {"this_property": ["Drawing of randomly displaced supercells: 7 s on 4 vCPUs (AMD EPYC).", "r²SCAN+U single point, 18 runs (spin-polarised): from 12 min (216 atoms, 4 k-points) to 3.3 h (360 atoms, 2 k-points) on 32 vCPUs, summing to 13 h.", "r²SCAN+U single point, 4 runs (360 atoms, 1 k-point, spin-polarised): 29 to 36 min each on 16 vCPUs (AMD EPYC), summing to 2.1 h.", "r²SCAN+U single point, out of memory (360 atoms, 2×2×2 k-mesh, spin-polarised): 18 s on 32 vCPUs (Intel Xeon).", "r²SCAN+U single point, unfinished (360 atoms, 2×2×2 k-mesh, spin-polarised): 17 s on 32 vCPUs (Intel Xeon).", "PBEsol+U single point, 4 runs (72 atoms, spin-polarised): from 67 s (12 k-points) to 4.9 min (64 k-points) on 16 vCPUs (Intel Xeon), summing to 11 min.", "PBEsol+U search for the lowest filling of the orbitals (72 atoms, 4 k-points, spin-polarised, light settings): 3.6 min on 4 vCPUs (AMD EPYC).", "PBEsol+U relaxation (72 atoms, 24 k-points, spin-polarised, 6 steps): 7.9 min on 16 vCPUs (Intel Xeon).", "PBEsol+U single point with band energies, 3 runs (72 atoms, 48 k-points, spin-polarised): from 3.9 min (bands at 15 k-points) to 10 min (bands at 72 k-points) on 16 vCPUs (Intel Xeon), summing to 19 min.", "PBEsol+U DFPT permittivity and Born charges with their ground state (72 atoms, 24 k-points, 96-point k-mesh for the field's response in a reduced basis, spin-polarised): 37 min on 32 vCPUs (Intel Xeon).", "phono3py and FourPhonon, phonon Boltzmann transport with three-phonon scattering and randomly sampled four-phonon processes, after a fit of force constants to given forces (18 atoms, 450 three-phonon q-points): 7.6 min on 16 vCPUs (AMD EPYC).", "Together these used 483 vCPU-hours."]}}